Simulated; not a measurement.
{"material": "amorphous SiO₂/largely crystalline HfO₂ with an oxide layer of 75% Gd and 25% Mg", "family": "dipole layers between amorphous silica and largely crystalline hafnia", "design": {"dopant": "Gd", "codopant": "Mg", "share": 25}, "added_cations_1e14_per_cm2": {"Gd": 5.44, "Mg": 1.81}, "method": "Learned potentials made this structure. NEP89 quenched the two films, and PET-MAD relaxed them, and then, with every mass set to 25 u, melted the middle of the stack at 5000 K, held it at 3200 K for 4.5 ps, cooled it to 1400 K in 9 ps and then to 100 K, and relaxed it. r²SCAN in VASP at 420 eV (PAW, Γ point, dipole correction) then relaxed it for up to 12 steps, towards 0.12 eV/Å. Atoms tagged 0 stayed where the potentials put them, and those tagged 2 moved as one body. A threshold shift is the vacuum step of a blank, which is the same stack with a layer of HfO₂, less this stack's. The learned potential is poor for open 4f shells, so it melted Y in place of Gd, and only the DFT relaxation tells the two apart. There Gd is trivalent, with its 4f electrons held in the core, so their levels are left out of the gap. Our DFT code has no PAW file of Eu, Gd or Yb with 4f in the core, so VASP calculated these cells. The undoped ones are our DFT code's.", "check_against_measurements": "This method missed its check: for six elements, differences between mean shifts were 0.32 V off, where 0.25 was allowed and predicting no change gives 0.44. That supports a large change's direction, and not its size. The other quantities are unchecked. Measured with Gd alone, in other stacks: about −0.35 V from a cap of unknown dose, though +0.11 V without the gate's silicon overlayer (Caraveo-Frescas et al., Applied Physics Letters, 2012).", "limits": "There is no silicon channel, gate metal or fixed charge, and the layer was put at the interface by hand. The potentials have no explicit long-range electrostatics. PET-MAD's energies favour large dipoles more than r²SCAN's do, so it probably exaggerates differences between layers. The slab's free faces can set its gap. The melt's height is fixed by an assumed volume for each oxide, which the added thickness mostly repeats.", "note": "This is one small glass. Its step scatters from glass to glass by 0.6 to 1.2 V, depending on the layer, so only the mean of many is a prediction. A state's shares are of its weight inside VASP's PAW spheres, and another division would give other shares.", "zero_of_the_shifts": "The blank only adds HfO₂ to HfO₂, which should shift nothing, yet its vacuum step lies 0.26 ± 0.05 V from that of the stack with no layer, for an unknown cause. So the zero of these shifts is unsure by about that much, and those from the blank were mostly more negative than the measured ones.", "threshold_shift_of_all_cells_V": {"mean": -0.456, "standard_error": 0.075, "cells": 126, "mean_from_the_stack_with_no_layer": -0.186}, "r2SCAN": {"vacuum_step_hafnia_less_silica_eV": -0.475, "slab_gap_eV": 4.362, "highest_filled_state_shares": {"Si": 0.0, "O": 0.93, "Hf": 0.05, "Gd": 0.02, "Mg": 0.0}, "lowest_empty_state_shares": {"Si": 0.0, "O": 0.14, "Hf": 0.85, "Gd": 0.01, "Mg": 0.0}, "threshold_shift_V": -0.772, "largest_force_left_eV_per_angstrom": 0.18, "dopants": {"Gd": {"effective_coordination_number": 4.96, "oxygen_bond_angstrom": 2.28, "share_of_its_oxygens_on_Si": 0.52, "share_of_its_oxygens_on_Hf": 0.63}, "Mg": {"effective_coordination_number": 4.11, "oxygen_bond_angstrom": 2.016, "share_of_its_oxygens_on_Si": 0.6, "share_of_its_oxygens_on_Hf": 0.5}}, "Si_O_Si_bridges": 38, "oxygens_on_one_Si": 20, "O_O_bonds": 0}, "structure_from_the_learned_potentials": {"cell_angstrom": [10.5, 10.5, 29.0], "elements": "Si O O O O O O Si O Si O O Si O Si Si O O O O O O O Si O Si Si Si O Si O O Si O Si O O O Si Si O O O O O O Si Si O O O O O O Si Si O O O O O Si Si O O O O Si O Si O Si Hf O O Hf O O Hf Hf Hf O O Hf O O Hf O O O O O O Hf Hf O O Hf O O O O O O O O Hf O O Hf O O Hf Hf O O Hf O O O O O O Hf O Hf O O O Hf O O O Hf Hf Hf Hf O O O O O Hf Hf O O Gd O O Gd Gd O Gd Gd O Gd O O O O O Mg Mg", "tags": "1110101010101110100110010101011000111110100101100001110011010011010000012111122211122211212122121112111211122212212212112221211112122121212122221111111111111111111", "positions_angstrom": [[10.441, 2.089, 15.673], [1.357, 7.289, 11.864], [9.183, 2.107, 11.047], [4.388, 4.452, 6.153], [0.358, 4.852, 12.718], [7.135, 4.186, 6.086], [0.797, 0.458, 11.414], [8.097, 5.47, 6.461], [2.46, 5.02, 10.398], [2.338, 1.19, 5.897], [6.61, 1.605, 9.889], [5.652, 2.505, 7.53], [5.9, 7.74, 9.687], [6.87, 6.434, 10.124], [0.489, 6.454, 12.947], [0.326, 8.301, 8.522], [9.41, 8.056, 9.323], [5.387, 7.601, 8.13], [7.51, 8.94, 7.064], [6.993, 2.673, 12.316], [1.95, 3.786, 14.68], [2.685, 3.723, 7.865], [7.8, 0.941, 7.654], [10.355, 1.188, 10.344], [9.202, 10.196, 5.508], [7.647, 2.55, 10.844], [0.176, 9.542, 5.84], [1.022, 3.557, 13.383], [9.549, 5.746, 5.76], [2.969, 3.687, 11.041], [8.804, 9.109, 11.727], [5.148, 8.707, 5.868], [6.307, 1.23, 8.302], [0.181, 9.492, 7.454], [2.642, 7.617, 14.559], [9.422, 6.896, 12.99], [1.597, 8.491, 9.51], [4.599, 7.563, 10.639], [7.331, 5.167, 9.178], [5.132, 10.328, 6.125], [9.218, 0.988, 15.789], [1.743, 5.409, 5.925], [5.978, 4.854, 8.366], [2.002, 2.946, 12.206], [0.517, 6.892, 7.732], [3.254, 2.418, 9.947], [8.549, 8.277, 13.104], [0.481, 6.482, 6.158], [0.49, 7.967, 5.372], [2.345, 2.781, 5.439], [3.814, 0.568, 5.579], [6.956, 9.0, 9.872], [3.926, 7.542, 13.499], [10.192, 3.151, 16.844], [2.765, 4.144, 6.295], [6.256, 7.944, 6.8], [7.718, 4.021, 10.201], [6.889, 7.976, 13.096], [8.501, 5.274, 8.036], [4.397, 3.947, 11.809], [6.557, 0.323, 5.462], [7.849, 10.387, 6.393], [5.723, 8.674, 16.898], [9.351, 0.06, 9.658], [1.267, 0.123, 5.267], [0.767, 2.152, 9.364], [5.297, 0.058, 7.75], [2.272, 2.344, 8.61], [1.971, 1.234, 7.48], [5.749, 4.013, 6.976], [7.004, 6.656, 6.181], [8.596, 9.198, 10.138], [10.031, 2.2, 23.297], [3.17, 7.353, 16.054], [7.329, 3.961, 20.102], [0.415, 5.755, 19.524], [7.57, 2.131, 18.118], [3.633, 3.948, 23.724], [2.191, 7.447, 22.202], [4.782, 5.697, 23.29], [3.247, 4.327, 18.493], [4.832, 0.728, 19.396], [4.585, 8.649, 18.115], [10.029, 5.699, 23.306], [6.031, 5.698, 21.705], [6.073, 0.446, 23.672], [0.592, 9.337, 19.539], [9.977, 3.922, 19.455], [8.882, 7.45, 23.733], [7.279, 0.348, 20.108], [8.885, 0.456, 23.732], [5.865, 5.329, 14.167], [8.882, 3.948, 23.728], [4.78, 9.194, 23.296], [6.015, 5.136, 16.051], [0.781, 9.192, 21.721], [2.52, 2.595, 17.798], [8.622, 3.896, 17.945], [9.138, 9.082, 14.339], [0.824, 3.95, 23.67], [6.937, 7.442, 19.83], [7.442, 3.738, 15.86], [9.798, 7.578, 19.675], [3.309, 9.196, 21.908], [7.061, 5.317, 17.955], [1.927, 9.078, 14.275], [8.366, 7.409, 18.181], [8.56, 2.2, 21.908], [0.825, 0.449, 23.67], [7.446, 7.449, 22.199], [2.022, 4.106, 20.082], [3.633, 7.447, 23.723], [10.032, 9.198, 23.308], [5.992, 5.522, 19.644], [8.56, 9.201, 21.921], [3.305, 5.697, 21.907], [5.43, 9.313, 13.647], [0.788, 2.198, 21.715], [4.894, 3.715, 19.467], [10.055, 0.435, 18.915], [0.779, 5.702, 21.719], [3.312, 2.196, 21.914], [6.074, 3.954, 23.671], [6.225, 2.149, 19.619], [3.634, 0.445, 23.727], [2.829, 7.515, 18.031], [4.438, 2.028, 14.624], [1.9, 0.288, 20.125], [1.782, 5.732, 18.012], [7.447, 0.45, 22.204], [1.952, 7.508, 19.982], [8.558, 5.7, 21.918], [6.073, 7.444, 23.666], [5.765, 9.568, 19.648], [7.444, 3.95, 22.199], [3.048, 2.634, 15.802], [4.78, 2.197, 23.303], [1.459, 8.958, 17.728], [6.034, 2.204, 21.72], [1.33, 1.255, 15.714], [0.823, 7.449, 23.68], [6.034, 9.193, 21.714], [2.195, 3.947, 22.198], [2.196, 0.446, 22.2], [9.529, 5.844, 17.853], [9.237, 8.884, 17.281], [2.066, 9.418, 11.974], [4.31, 6.132, 18.761], [10.241, 2.672, 14.085], [5.264, 6.026, 12.34], [7.745, 2.102, 14.367], [6.446, 7.253, 16.597], [4.878, 1.818, 12.581], [0.905, 2.124, 19.38], [4.099, 10.242, 12.429], [0.191, 9.562, 15.763], [1.358, 6.604, 14.331], [5.189, 9.411, 15.594], [6.476, 0.476, 13.618], [4.287, 4.185, 16.578], [6.812, 9.529, 17.822], [2.435, 6.876, 10.205], [8.433, 0.291, 17.827]]}, "structure_after_r2SCAN": {"cell_angstrom": [10.5, 10.5, 29.0], "elements": "Si O O O O O O Si O Si O O Si O Si Si O O O O O O O Si O Si Si Si O Si O O Si O Si O O O Si Si O O O O O O Si Si O O O O O O Si Si O O O O O Si Si O O O O Si O Si O Si Hf O O Hf O O Hf Hf Hf O O Hf O O Hf O O O O O O Hf Hf O O Hf O O O O O O O O Hf O O Hf O O Hf Hf O O Hf O O O O O O Hf O Hf O O O Hf O O O Hf Hf Hf Hf O O O O O Hf Hf O O Gd O O Gd Gd O Gd Gd O Gd O O O O O Mg Mg", "tags": "1110101010101110100110010101011000111110100101100001110011010011010000012111122211122211212122121112111211122212212212112221211112122121212122221111111111111111111", "positions_angstrom": [[10.551, 1.806, 15.455], [1.307, 7.132, 11.711], [9.223, 2.218, 10.904], [4.388, 4.452, 6.153], [0.423, 4.657, 12.566], [7.135, 4.186, 6.086], [0.75, 0.464, 11.392], [8.097, 5.47, 6.461], [2.665, 4.954, 10.39], [2.338, 1.19, 5.897], [6.605, 1.609, 9.889], [5.652, 2.505, 7.53], [5.896, 7.766, 9.68], [6.898, 6.48, 10.071], [0.458, 6.259, 12.773], [0.326, 8.301, 8.522], [9.394, 8.072, 9.279], [5.387, 7.601, 8.13], [7.51, 8.94, 7.064], [7.072, 2.503, 12.332], [2.123, 3.604, 14.506], [2.685, 3.723, 7.865], [7.8, 0.941, 7.654], [10.352, 1.207, 10.306], [9.202, 10.196, 5.508], [7.664, 2.557, 10.846], [0.176, 9.542, 5.84], [1.106, 3.391, 13.268], [9.549, 5.746, 5.76], [3.075, 3.563, 10.988], [8.837, 8.999, 11.696], [5.148, 8.707, 5.868], [6.307, 1.23, 8.302], [0.181, 9.492, 7.454], [2.671, 7.354, 14.335], [9.378, 6.645, 12.754], [1.613, 8.473, 9.491], [4.586, 7.544, 10.59], [7.33, 5.182, 9.179], [5.132, 10.328, 6.125], [9.338, 0.69, 15.527], [1.743, 5.409, 5.925], [5.978, 4.854, 8.366], [2.085, 2.801, 12.078], [0.517, 6.892, 7.732], [3.322, 2.309, 9.866], [8.519, 8.023, 12.972], [0.481, 6.482, 6.158], [0.49, 7.967, 5.372], [2.345, 2.781, 5.439], [3.814, 0.568, 5.579], [6.939, 9.038, 9.862], [3.928, 7.23, 13.261], [10.327, 2.726, 16.756], [2.765, 4.144, 6.295], [6.256, 7.944, 6.8], [7.588, 4.07, 10.284], [6.88, 7.708, 12.861], [8.501, 5.274, 8.036], [4.522, 3.711, 11.716], [6.557, 0.323, 5.462], [7.849, 10.387, 6.393], [5.829, 8.384, 16.597], [9.317, 0.075, 9.665], [1.267, 0.123, 5.267], [0.782, 2.171, 9.343], [5.297, 0.058, 7.75], [2.272, 2.344, 8.61], [1.971, 1.234, 7.48], [5.749, 4.013, 6.976], [7.004, 6.656, 6.181], [8.587, 9.196, 10.127], [10.216, 1.849, 22.962], [3.28, 7.022, 15.784], [7.494, 3.61, 19.753], [0.598, 5.374, 19.234], [7.66, 1.788, 17.802], [3.819, 3.598, 23.388], [2.376, 7.097, 21.866], [4.967, 5.346, 22.954], [3.421, 4.012, 18.176], [4.969, 0.379, 19.128], [4.714, 8.316, 17.839], [10.215, 5.348, 22.97], [6.216, 5.347, 21.37], [6.258, 0.096, 23.336], [0.75, 8.978, 19.251], [10.118, 3.597, 19.242], [9.067, 7.1, 23.397], [7.435, 0.004, 19.768], [9.07, 0.105, 23.396], [6.046, 5.103, 13.975], [9.068, 3.597, 23.392], [4.965, 8.844, 22.96], [6.141, 4.908, 15.843], [0.966, 8.842, 21.385], [2.736, 2.278, 17.474], [8.73, 3.582, 17.764], [9.091, 8.707, 14.28], [1.01, 3.6, 23.335], [7.103, 7.114, 19.554], [7.56, 3.508, 15.732], [9.978, 7.182, 19.432], [3.494, 8.845, 21.572], [7.253, 5.096, 17.713], [2.025, 8.85, 14.088], [8.559, 7.018, 17.982], [8.746, 1.85, 21.573], [1.01, 0.098, 23.335], [7.632, 7.099, 21.863], [2.198, 3.775, 19.759], [3.818, 7.096, 23.387], [10.217, 8.848, 22.972], [6.131, 5.19, 19.347], [8.745, 8.851, 21.586], [3.49, 5.347, 21.571], [5.39, 9.011, 13.365], [0.973, 1.848, 21.379], [5.058, 3.395, 19.163], [10.204, 0.065, 18.654], [0.964, 5.351, 21.383], [3.497, 1.846, 21.578], [6.259, 3.603, 23.335], [6.333, 1.8, 19.306], [3.819, 0.095, 23.391], [2.972, 7.175, 17.748], [4.748, 1.791, 14.438], [2.067, -0.084, 19.796], [1.954, 5.393, 17.718], [7.633, 0.1, 21.868], [2.141, 7.17, 19.685], [8.744, 5.35, 21.582], [6.258, 7.093, 23.331], [5.904, 9.224, 19.343], [7.63, 3.6, 21.863], [3.227, 2.353, 15.516], [4.965, 1.847, 22.967], [1.592, 8.59, 17.449], [6.219, 1.853, 21.384], [1.475, 1.017, 15.428], [1.009, 7.099, 23.344], [6.219, 8.843, 21.378], [2.381, 3.596, 21.862], [2.382, 0.096, 21.864], [9.712, 5.465, 17.591], [9.355, 8.551, 17.143], [1.999, 9.315, 11.801], [4.489, 5.804, 18.434], [10.358, 2.507, 13.948], [5.351, 5.773, 12.16], [7.589, 1.729, 14.388], [6.534, 6.966, 16.285], [4.973, 1.532, 12.299], [1.066, 1.781, 19.019], [4.058, 10.018, 12.218], [0.265, 9.272, 15.58], [1.289, 6.451, 14.183], [5.255, 9.14, 15.314], [6.517, 0.087, 13.238], [4.43, 3.905, 16.294], [6.897, 9.258, 17.504], [2.514, 6.805, 10.148], [8.518, -0.058, 17.706]]}, "run_times": ["melt and quench of 2 cells with the learned potential PET-MAD, 64 runs (163 atoms): 2,871 to 4,697 s each on 4 vCPUs (AMD EPYC).", "r²SCAN relaxation in VASP, 126 runs (163 atoms): 988 to 4,144 s each on 16 vCPUs (AMD EPYC, Intel Xeon).", "HSE06 single point in VASP, 4 runs (163 atoms): 1,244 to 1,640 s each on 16 vCPUs (AMD EPYC, Intel Xeon)."]}